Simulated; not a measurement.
{"formula": "Ca2Pt4CuSn3", "space_group": "P-4m2", "property": "plasma frequency and Fermi velocity", "method": {"name": "r²SCAN", "program": "The DFT code and BoltzTraP2 26.3.1", "known_error": "In our tests on 28 metals, its plasma frequencies missed the measured ones by 13% in the median and were mostly too high, most of all in the magnets Fe and FeSn, at 1.7 and 2.6 times the measured."}, "notes": ["BoltzTraP2 interpolated the bands from 654 irreducible k-points. The sums over the Fermi surface are at 300 K, without spin–orbit coupling. The plasma frequency is Drude's, unscreened. All electrons are taken to have one mean free path λ, which isn't calculated. Correlations that make electrons heavier are left out."], "values": {"plasma_frequency_eV": 3.99, "rms_fermi_velocity_1e5_m_per_s": 4.94, "resistivity_times_mean_free_path_1e-16_ohm_m2": 16.9, "lowest_plasma_frequency_eV": 3.44, "highest_plasma_frequency_eV": 4.24, "resistivity_times_mean_free_path_along_best_axis_1e-16_ohm_m2": 14.4, "resistivity_times_mean_free_path_along_worst_axis_1e-16_ohm_m2": 26.3}, "structure": {"cell": {"a": 4.217, "c": 11.666}, "sites": [["Ca", "2g", 0, 0.5, 0.2682], ["Pt", "1a", 0, 0, 0], ["Pt", "1b", 0.5, 0.5, 0], ["Pt", "2g", 0, 0.5, 0.6382], ["Cu", "1c", 0.5, 0.5, 0.5], ["Sn", "1d", 0, 0, 0.5], ["Sn", "2g", 0, 0.5, 0.8611]], "relaxed_in": "r²SCAN", "starting_structure": "a calculated one from the Alexandria database"}, "ground_state": {"method": "r²SCAN", "program": "dft", "energy_above_hull_meV_per_atom": 69, "magnetic_order": "none"}, "notes_on_the_results": {"notes": ["The plasma frequency is 4.24 eV in the ab plane and 3.44 along c, with a root mean square of 3.99. On their own k-mesh, these sums have 0.52 states per eV and atom at the Fermi level.", "The resistivity times λ is 14.4 × 10⁻¹⁶ Ω m² in the ab plane and 26.3 along c, with a harmonic mean of 16.9."]}, "run_times": {"this_property": ["r²SCAN single point with band energies (10 atoms, 256 k-points, bands at 50 k-points): 51 s on 4 vCPUs (Intel Xeon).", "r²SCAN single point with band energies, 6 runs (10 atoms, 256 k-points): from 20 s (bands at 105 k-points) to 83 s (bands at 320 k-points) on 16 vCPUs (Intel Xeon), summing to 4.0 min.", "BoltzTraP2, band interpolation and Boltzmann transport, 4 runs (10 atoms, 9 bands): from 5 s (50 irreducible k-points) to 8 s (654 irreducible k-points) on 4 vCPUs (AMD EPYC), summing to 27 s.", "Together these used 69 vCPU-minutes."]}}